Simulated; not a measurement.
{"material": "amorphous Si₅₆Ti₂₁Ca₁₃B₁₀ oxide", "nominal_atomic_percent": {"B": 3.55, "Ca": 4.61, "O": 64.54, "Si": 19.86, "Ti": 7.45}, "how_its_cells_were_made": "The learned potential PET-MAD-S 1.6 cooled 6 melts of about 101 atoms (starting temperature 4100 to 4400 K) at 110 to 120 K/ps, with its pressure corrected to DFT's, to 45% of their starting temperature, and then to 300 K in a few ps. VASP, in r²SCAN+rVV10 without spin, then relaxed each glass's atoms and volume at 0 K. Springs kept the hot anions from pairing. So fast a quench leaves more disorder than a real glass has, and the composition may really crystallise or unmix.", "cell": "Number 1 of 6. One cell's values scatter about the glass's.", "atoms_in_the_cell": {"B": 4, "Ca": 5, "O": 65, "Si": 20, "Ti": 7}, "structure": {"method": "A learned potential's quench, last relaxed in r²SCAN+rVV10 by our DFT code.", "cubic_cell_side_angstrom": 10.897, "positions_angstrom": {"B": [[2.87, 10.58, 4.67], [8.78, 2.64, 1.75], [3.63, 2.66, 7.74], [4.52, 6.2, 4.84]], "Ca": [[3.04, 5.47, 7.42], [9.42, 8.58, 3.18], [5.97, 3.35, 5.46], [9.42, 8.06, 0.13], [6.3, 4.02, 1.57]], "O": [[10.49, 10.8, 10.14], [7.31, 4.32, 8.66], [1.77, 7.52, 6.51], [7.33, 8.78, 1.23], [0.74, 7.37, 3.88], [4.95, 5.3, 9.28], [5.91, 3.0, 10.34], [2.34, 4.07, 0.53], [1.43, 5.22, 5.52], [10.23, 6.86, 5.92], [1.97, 6.48, 1.56], [6.43, 6.46, 2.19], [1.02, 0.59, 1.22], [3.24, 0.32, 3.53], [0.83, 2.33, 10.11], [5.11, 3.2, 7.69], [3.4, 9.65, 7.94], [9.29, 0.7, 8.07], [6.31, 9.65, 8.02], [8.68, 3.98, 1.31], [1.32, 4.76, 9.12], [1.37, 2.48, 4.36], [3.03, 7.34, 9.04], [10.11, 5.6, 10.63], [0.01, 0.24, 3.66], [4.23, 5.07, 5.49], [6.11, 1.23, 4.37], [0.21, 4.66, 2.02], [7.77, 10.18, 3.53], [7.18, 0.42, 10.78], [5.66, 0.17, 1.86], [8.19, 6.95, 4.35], [3.23, 3.05, 9.14], [4.94, 7.48, 7.33], [8.06, 7.99, 6.85], [2.65, 4.51, 3.13], [4.14, 2.75, 4.32], [5.81, 6.65, 4.76], [2.1, 0.09, 9.68], [6.95, 4.5, 3.73], [8.47, 2.88, 6.82], [9.86, 4.84, 8.15], [0.17, 8.45, 1.58], [0.28, 7.15, 8.88], [8.03, 5.36, 6.39], [9.14, 6.56, 1.86], [5.05, 7.62, 0.25], [4.59, 0.3, 9.93], [3.56, 6.98, 4.24], [9.41, 10.49, 1.62], [8.81, 9.18, 9.01], [3.66, 1.24, 7.63], [6.87, 7.41, 9.22], [2.57, 8.77, 2.64], [10.52, 1.45, 5.96], [7.63, 1.96, 1.9], [4.7, 2.39, 1.61], [10.02, 2.14, 2.0], [6.05, 9.68, 5.44], [8.05, 0.48, 5.84], [0.35, 9.62, 7.94], [1.84, 0.06, 5.46], [2.85, 3.29, 6.75], [5.15, 8.61, 2.77], [3.57, 9.4, 4.98]], "Si": [[10.84, 5.6, 9.19], [8.46, 4.33, 7.56], [6.97, 10.81, 4.77], [10.56, 0.61, 2.11], [0.73, 1.1, 4.85], [5.78, 3.88, 9.01], [9.77, 5.22, 1.32], [1.35, 7.75, 2.35], [0.86, 6.69, 5.37], [1.95, 3.51, 9.98], [0.92, 0.76, 10.52], [6.91, 6.09, 3.73], [1.81, 4.89, 1.84], [3.8, 8.46, 3.62], [8.62, 6.8, 5.93], [5.98, 7.93, 1.55], [7.48, 8.56, 8.26], [9.09, 1.38, 6.64], [3.45, 0.16, 8.79], [9.99, 10.3, 8.69]], "Ti": [[5.58, 1.23, 0.21], [1.67, 8.28, 8.15], [4.65, 1.43, 3.14], [4.97, 9.17, 6.85], [7.49, 10.74, 1.59], [2.63, 3.73, 4.84], [4.94, 7.11, 9.37]]}}, "density": {"method": "The volume that VASP's r²SCAN+rVV10 gave after the learned potential's quench.", "known_error": "It was 4% from the measured density (root mean square) in 45 oxide glasses and dense films.", "g_per_cm3": 2.8}, "thermal_conductivity": {"method": "Calculated by the harmonic theory of Allen and Feldman, in r²SCAN+rVV10 without spin, by our plane-wave PAW DFT code. That relaxed the cell's atoms again at its volume, to 0.003 eV/Å, and found its force constants by perturbation theory, at 500 eV and Γ. They were interpolated to 4×4×4 wavevectors, with the long-ranged forces of the Born charges. A mode's diffusivity sums its couplings to the others by the heat flux, and we gave that sum's delta function a Gaussian's standard deviation of 1.4 meV, which is four spacings of the lower half of the modes. The modes have Bose–Einstein statistics, and the structure is frozen at every temperature. Anharmonicity, the long free paths of sound waves, any electrons' heat and a film's interfaces are left out.", "known_error": "It usually reads low, and it failed its check on films. For about 55 bulk oxide glasses at room temperature, it gave a median 0.8 of the measured value, and 0.65 to 1.1 for eight in ten. About a quarter of those were measured as diffusivities, which we multiplied by our own heat capacities. For 19 oxide and nitride films the median was 0.8 too, but that range was 0.5 to 1.6, and it predicted the changes between one laboratory's films no better than assuming none. In–Zn and In–Ga–Zn oxides read 0.45 to 0.75, and no oxide of Hf or Zr could be checked. Other temperatures are nearly unchecked, and the cold values can be much lower still, as Si₃N₄'s was at 100 K.", "at_300_k_w_per_m_k": 0.939, "along_x_y_and_z_at_300_k_w_per_m_k": [0.963, 0.922, 0.933], "by_temperature_w_per_m_k": {"100 K": 0.472, "150 K": 0.657, "200 K": 0.784, "250 K": 0.873, "300 K": 0.939, "400 K": 1.03, "500 K": 1.08, "600 K": 1.12}}, "dielectric_response": {"method": "Perturbation theory in r²SCAN+rVV10 by our DFT code, on a shifted 2×2×2 mesh, with the ions' part from the harmonic modes at Γ. One soft mode can dominate that part in a cell.", "known_error": "These weren't themselves checked against measurements. In 356 oxide cells both constants were a median 2% above those of a method in VASP, whose static constant erred by about 25% against measured oxides. That one was 1.6 to 1.8 times too high for five of nine films with much La or Zr, and only 0.4 to 0.6 of the four highest measured constants, those of Nb₂O₅, SrTa₂O₆, LaLuO₃ and a bismuth borate.", "electronic_dielectric_constant": 2.91, "static_dielectric_constant": 8.27, "mean_born_charges_e": {"B": 2.35, "Ca": 2.39, "O": -1.88, "Si": 3.52, "Ti": 4.4}}, "run_times": ["r²SCAN+rVV10 relaxation, perturbation theory with a field and Allen–Feldman sums in our DFT code (101 atoms): 412 s on 16 vCPUs (AMD EPYC)."]}